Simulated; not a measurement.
{"property": "XPS core-level shifts at a defect", "host": "wurtzite ZnO", "formula": "ZnO", "space_group": "P6_3mc", "defect": "S on a site of O next to a vacancy of O", "symbol": "S_O–v_O(+2)", "charge": 2, "series": ["Core-level shifts of S in wurtzite ZnO", "Core-level shifts of the host's atoms around a guest on a site of O next to a vacancy of O in wurtzite ZnO"], "method": "Every value is calculated by DFT, and not measured, in the plane-wave PAW program VASP 6.6.1. The cell has 140 sites, on a lattice from r²SCAN in our DFT code, with one mean-value k-point, a cutoff of 410 eV, a finer grid for the density than usual and the PAW files O, S_GW and Zn. The start is the lowest state of this charge in an earlier search of many sites, shapes and spins, in r²SCAN and HSE06. Its relaxation is in the meta-GGA r²SCAN, as a closed shell. That state's bonds, charges and core levels are used to choose at most three atoms, within 5.5 Å of the defect. On that structure, r²SCAN, the screened hybrid HSE06 and the GGA PBEsol give each one's binding energy as the difference of two total energies (ΔSCF), without and with a whole core hole. Its electron leaves the cell, the valence electrons relax, and the atoms and the other core electrons are held. The hole has no spin, and there is no spin–orbit coupling. Such an energy holds a constant of the PAW file, so only its shift is given, from a reference in the same supercell. Our own code aligns each cell with the perfect one by its far atoms' core levels, and takes out the potential of a charged defect's images, as Kumagai and Oba's point charges (Phys. Rev. B 89, 195205) in the crystal's calculated static permittivity. Bader charges are from critic2, with the smooth valence density summed in the whole density's basins, so they can differ from all-electron ones. The warm-ups start from neutral atoms' density, which in a charged cell draws a harmless warning from VASP's mixer (BRMIX).", "definitions": "A positive shift is to a higher binding energy. It's that between two peaks of one sample, with one Fermi level, in the limit of few defects. A defect that moves the Fermi level also moves all the peaks together, which isn't counted. A charged defect's own potential is counted, with no screening by free carriers or by a nearby defect of the other sign. The initial-state part is from the Kohn–Sham core level in the ground state, and the screening part is the rest, which is negative where the electrons screen the hole better than at the reference. The final state is the one that an SCF with a closed shell reached, and there are no satellites, widths or intensities. Few atoms lie beside a dilute defect, so a shift doesn't show that its peak could be seen. A small v is a vacancy.", "lab_check": "This method missed its lab check, whose mark was a mean miss of 25%. On 36 shifts of a host's atom with one or two known bonds changed, r²SCAN's mean miss was 0.63 eV, or 56% of the measured shifts' mean size (59% in HSE06 and 52% in PBEsol). Of the 34 that were measured at 0.3 eV or more, it gave 33 the right sign and 1 almost no shift, but it gave the smaller shift of Si–H in silicon the wrong sign. All are lines of O, C, Si, Ge or As, so no metal's line was checked, and none was measured at a lone defect in a bulk crystal. They are of the same bond at a surface, at an interface or in a film, where its strain, screening and charge differ. Our shift was too large in 13 of the 14 where our defect was charged (mostly O–H), and too small in 15 of the 22 where it was neutral. On 6 shifts between two forms of a guest, mostly in heavily doped or implanted samples, r²SCAN's mean miss was 2.55 eV (89%), with every sign right. Most of that miss is from two shifts in SiO₂ between forms of opposite charge, which it made about 2.5 times too large.", "known_error": "In our tests in r²SCAN, a cell about twice as large moved 35 shifts at 16 charged defects by a mean 0.02 eV (1.5% of their mean size) and at most 0.08, and 12 shifts at 6 neutral ones by a mean 0.04 eV (6%) and at most 0.15, at a deep defect in silicon. A cutoff of 600 eV with harder PAW files for the light elements moved 20 shifts by a mean 0.01 eV (0.7%). Like atoms' core levels in the perfect cells differ by up to 0.04 eV, and mostly by under 0.01, so a shift of under 0.1 eV means little. Searching 61 defects again, with three times the random moves, found a lower state at 7 of their 183 stable charges (4%).", "notes": ["In our tests on a few gas molecules, the frozen core of this PAW file for S made S 2p shifts about 6% larger than all-electron ΔSCF's in PySCF."], "lines": [{"line": "S 2p", "atom": "S1", "which": "the defect's own S", "neighbours_in_r²SCAN": "4 Zn at 2.21 to 2.28 Å", "Bader_charge_in_r²SCAN_e": -0.96, "against": "the line of S_O(0) in the same crystal", "shift_eV": {"r²SCAN": 1.03, "HSE06": 1.08, "PBEsol": 0.98}, "agreement_between_methods": "The three methods agree on the sign. They span 0.10 eV, or 10% of their mean size.", "parts_in_r²SCAN_eV": {"initial_state": 1.1, "screening": -0.07}, "alignment_and_images_included_in_r²SCAN_eV": 0.66, "reference_sites_in_r²SCAN": [{"neighbours": "4 Zn at 2.24 to 2.25 Å", "Bader_charge_e": -0.98}]}, {"line": "Zn 2p", "atom": "Zn2", "which": "the Zn whose bonds the defect changes most, or one of several such, which is on or near a site of its own, 2.2 Å from the nearest part of the defect", "neighbours_in_r²SCAN": "2 O at 1.87 Å and 1 S at 2.21 Å", "Bader_charge_in_r²SCAN_e": 1.11, "against": "the line of Zn in the perfect crystal", "shift_eV": {"r²SCAN": 1.8, "HSE06": 1.87, "PBEsol": 1.71}, "agreement_between_methods": "The three methods agree on the sign. They span 0.16 eV, or 9% of their mean size.", "parts_in_r²SCAN_eV": {"initial_state": 2.35, "screening": -0.55}, "alignment_and_images_included_in_r²SCAN_eV": 0.74, "reference_sites_in_r²SCAN": [{"neighbours": "4 O at 1.97 to 1.98 Å", "Bader_charge_e": 1.27}]}, {"line": "O 1s", "atom": "O9", "which": "of the O at and around the defect, the one with the largest initial-state shift, which is on or near a site of its own, 3.2 Å from the nearest part of the defect", "neighbours_in_r²SCAN": "4 Zn at 1.90 to 2.07 Å", "Bader_charge_in_r²SCAN_e": -1.27, "against": "the line of O in the perfect crystal", "shift_eV": {"r²SCAN": 0.95, "HSE06": 1.01, "PBEsol": 0.9}, "agreement_between_methods": "The three methods agree on the sign. They span 0.11 eV, or 12% of their mean size.", "parts_in_r²SCAN_eV": {"initial_state": 1.07, "screening": -0.12}, "alignment_and_images_included_in_r²SCAN_eV": 0.7, "reference_sites_in_r²SCAN": [{"neighbours": "4 Zn at 1.97 to 1.98 Å", "Bader_charge_e": -1.27}]}], "structure_in_r²SCAN": {"shape": "One S lies on a 4-fold site of O, with 4 Zn at 2.21 to 2.28 Å. A 4-fold site of O is empty, 2.96 Å from the S.", "largest_force_eV_per_Å": 0.03, "triplet_above_the_closed_shell_at_this_structure_and_k_point_eV": 1.95, "nearest_and_most_shifted_atoms": {"columns": "atom, x, y and z (Å from the defect's middle), Bader charge (e), and initial-state shift (eV; O 1s, S 2p and Zn 2p) from its own site in the perfect crystal, or for one of the defect's own atoms from its reference", "rows": ["S1 0.744 -0.435 1.206 -0.96 +1.10", "Zn2 1.280 -0.741 -0.916 +1.11 +2.35", "Zn3 -1.023 0.597 2.129 +1.21 +1.30", "Zn4 2.616 0.531 2.074 +1.20 +1.10", "Zn5 0.858 -2.540 2.073 +1.20 +1.11", "Zn6 -2.722 -0.719 -0.423 +1.21 +1.89", "Zn7 -0.747 2.738 -0.397 +1.21 +1.87", "Zn8 -0.727 0.430 -3.713 +1.22 +1.71", "O9 0.920 -0.518 -3.780 -1.27 +1.07", "O10 -2.374 -0.502 -3.816 -1.26 +0.91", "O11 -0.742 2.325 -3.809 -1.26 +0.92", "O12 0.890 3.224 -1.205 -1.26 +1.01", "O13 -2.485 -0.502 1.444 -1.26 +0.95", "O14 -2.338 -2.384 -1.221 -1.25 +1.03", "O15 -3.984 0.446 -1.214 -1.26 +0.97", "O16 -2.381 3.239 -1.211 -1.26 +0.95"]}, "references": {"S_O(0)": "One S lies on a 4-fold site of O, with 4 Zn at 2.24 to 2.25 Å."}, "primitive_cell_Å": ["3.2354 0.0000 0.0000", "-1.6177 2.8020 0.0000", "0.0000 0.0000 5.2115"], "supercell_matrix": [[2, 4, -1], [1, -3, -1], [-4, -3, -1]], "nearest_image_Å": 12.4}, "run_times": ["r²SCAN relaxation in VASP, with core levels and a triplet's single point, 2 runs (139 to 140 atoms): 583 to 740 s each on 16 vCPUs (AMD EPYC).", "r²SCAN relaxation of the perfect cell in VASP, with core levels (140 atoms): 606 s on 16 vCPUs (AMD EPYC).", "r²SCAN single point in VASP, and its Bader charges in critic2, 3 runs (139 to 140 atoms): 372 to 575 s each on 16 vCPUs (AMD EPYC).", "r²SCAN single points without a core hole and with each, in VASP, from a semilocal warm-up, 4 runs (139 to 140 atoms): 648 to 1,183 s each on 16 vCPUs (AMD EPYC).", "HSE06 single point without a core hole, in VASP, from a semilocal warm-up, 3 runs (139 to 140 atoms): 999 to 1,536 s each on 16 vCPUs (AMD EPYC, Intel Xeon).", "HSE06 single point with a core hole, in VASP, from a semilocal warm-up, 6 runs (139 to 140 atoms): 1,057 to 1,996 s each on 16 vCPUs (AMD EPYC, Intel Xeon).", "PBEsol single points without a core hole and with each, in VASP, from a semilocal warm-up, 4 runs (139 to 140 atoms): 512 to 571 s each on 16 vCPUs (AMD EPYC).", "PBEsol single point without a core hole, in VASP, from a semilocal warm-up (140 atoms): 241 s on 16 vCPUs (AMD EPYC)."]}